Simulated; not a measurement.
{"formula": "CaBiNiO5", "space_group": "P2_1/c", "property": "altermagnetism and spin splitting", "method": {"name": "r²SCAN+U (U = 2.4 eV on Ni)", "program": "dft", "known_error": "Its classing of a given order agreed with a second analysis for all 137 antiferromagnets in our tests, and r²SCAN overstated the largest splitting by 40% in the one metal that we set against photoemission (Yang et al., arXiv:2405.12575)."}, "notes": ["These values belong to the calculated collinear order, which may well not be the real one, and another order would have others.", "The remaining notes are on the crystal's structure and ground state.", "In our tests on oxides, the gap in r²SCAN with a U missed measured ones by 0.5 eV on average, and was about as often too wide as too narrow.", "r²SCAN+U can choose the wrong magnetic order, or give one to a crystal that really has none."], "caution": "Some of these results are doubtful; see the notes after them.", "values": {"is_altermagnet": true, "largest_spin_moment_within_a_sphere_μB": 1.94, "wave_type": "d", "mean_splitting_in_the_top_1_eV_of_filled_states_eV": 0.012, "mean_splitting_in_the_bottom_1_eV_of_empty_states_eV": 0.01, "largest_splitting_in_those_filled_states_eV": 0.065, "is_clearly_below_other_sorts_of_order": false, "best_other_order_less_best_altermagnet_meV_per_magnetic_atom": 0.4}, "structure": {"cell": {"a": 5.838, "b": 10.392, "c": 8.296, "beta": 106.45}, "sites": [["Ca", "4e", 0.0258, 0.1005, 0.1802], ["Bi", "4e", 0.4948, 0.1012, 0.8452], ["Ni", "4e", 0.4038, 0.6161, 0.0673], ["O", "4e", 0.2286, 0.7228, 0.5236], ["O", "4e", 0.2424, 0.5243, 0.1885], ["O", "4e", 0.2821, 0.0448, 0.0116], ["O", "4e", 0.3494, 0.5466, 0.851], ["O", "4e", 0.3351, 0.2192, 0.3185]], "relaxed_in": "r²SCAN+U (U = 2.4 eV on Ni)", "starting_structure": "a calculated one from the Materials Project"}, "ground_state": {"method": "r²SCAN+U", "program": "dft", "energy_above_hull_meV_per_atom": 156, "magnetic_order": "antiferromagnetic"}, "notes_on_the_results": {"notes": ["In the calculated order, spins are parallel out to 3.01 Å, and opposed in all of the Ni–Ni pairs at 4.99 Å and in none at 5.13 Å. The real crystal's pattern can be another.", "It is an altermagnet, of d-wave type. No translation or inversion takes one spin's atoms to the other's, but a twofold screw rotation does. So the two spins' bands are split, with a sign that changes across two surfaces through Γ. Of the orders that were searched, the best that isn't an altermagnet lies within 0.5 meV per Ni of it, which is too close to rank. That compares the best order of each sort on the structure and k-points of the search's rougher runs, and so leaves out what each gains by relaxing. An order that alternates from cell to cell is no altermagnet. For each of the 7 distinct ways to double the cell, the one that is most like this order was also run, with no atom moved from this order's own relaxed structure. The lowest of those, which alternates across the (100) planes, lies within 0.5 meV per Ni of it, which is too close to rank. The energy that is given for the best other order counts the lowest of the doubled cells too.", "The splittings leave out spin–orbit coupling, and are between each band and the same band of the other spin at its k-point. A mean splitting is over a mesh of 251 k-points that is skewed to keep off the planes where symmetry allows no splitting. The largest splitting found in the top 1 eV of the filled states is 0.065 eV, between −0.86 and −0.80 eV from the valence top, at a point near k = (0.44, 0.35, −0.6). Bands are paired in order of energy, which understates a splitting where they cross. Here k is in the reciprocal axes of the conventional cell."]}, "run_times": {"this_property": ["r²SCAN+U single point with band energies (32 atoms, 90 k-points, bands at 125 k-points, spin-polarised): 67 s on 16 vCPUs (AMD EPYC).", "r²SCAN+U single point, 8 runs (spin-polarised): from 25 s (64 atoms, 24 k-points) to 64 s (32 atoms, 48 k-points) on 16 vCPUs, summing to 5.3 min.", "Together these used 1.7 vCPU-hours."]}}